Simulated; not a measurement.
{"material": "amorphous Si₆₃Ca₁₄Zn₁₂Zr₁₁ oxide", "nominal_atomic_percent": {"Ca": 5.11, "O": 63.5, "Si": 22.99, "Zn": 4.38, "Zr": 4.01}, "how_its_cells_were_made": "The learned potential PET-MAD-S 1.6 cooled 6 melts of about 100 atoms (starting temperature 3500 to 4200 K) at 78 to 92 K/ps, with its pressure corrected to DFT's, to 45% of their starting temperature, and then to 300 K in a few ps. VASP, in r²SCAN+rVV10 without spin, then relaxed each glass's atoms and volume at 0 K. Springs kept the hot anions from pairing. So fast a quench leaves more disorder than a real glass has, and the composition may really crystallise or unmix.", "cells": 6, "density": {"method": "The volume that VASP's r²SCAN+rVV10 gave after the learned potential's quench.", "known_error": "It was 4% from the measured density (root mean square) in 45 oxide glasses and dense films.", "g_per_cm3": 2.98}, "thermal_conductivity": {"method": "Calculated by the harmonic theory of Allen and Feldman, in r²SCAN+rVV10 without spin, by our plane-wave PAW DFT code. That relaxed each cell's atoms again at its volume, to 0.003 eV/Å, and found its force constants by perturbation theory, at 500 eV and Γ. They were interpolated to 4×4×4 wavevectors, with the long-ranged forces of the Born charges. A mode's diffusivity sums its couplings to the others by the heat flux, and we gave that sum's delta function a Gaussian's standard deviation of 1.3 to 1.4 meV, which is four spacings of the lower half of the modes. The modes have Bose–Einstein statistics, and the structure is frozen at every temperature. Anharmonicity, the long free paths of sound waves, any electrons' heat and a film's interfaces are left out.", "known_error": "It usually reads low, and it failed its check on films. For about 55 bulk oxide glasses at room temperature, it gave a median 0.8 of the measured value, and 0.65 to 1.1 for eight in ten. About a quarter of those were measured as diffusivities, which we multiplied by our own heat capacities. For 19 oxide and nitride films the median was 0.8 too, but that range was 0.5 to 1.6, and it predicted the changes between one laboratory's films no better than assuming none. In–Zn and In–Ga–Zn oxides read 0.45 to 0.75, and no oxide of Hf or Zr could be checked. Other temperatures are nearly unchecked, and the cold values can be much lower still, as Si₃N₄'s was at 100 K.", "numerical_tests": "In tests on three to fourteen oxide cells each, other k-points, a higher cutoff or HSE06 moved the value at 300 K by under 2%. Twice the atoms moved Al₂O₃'s by 2%, and SiO₂'s by −1 ± 8%. VASP's force constants, with our own sum, agreed within 3% in two cells.", "at_300_k_w_per_m_k": 0.738, "its_standard_error_over_the_cells": 0.02, "by_cell_at_300_k_w_per_m_k": {"1": 0.748, "2": 0.73, "3": 0.787, "4": 0.69, "5": 0.686, "6": 0.788}, "thermal_diffusivity_at_300_k_mm2_per_s": 0.384, "by_temperature_w_per_m_k": {"100 K": 0.404, "150 K": 0.538, "200 K": 0.628, "250 K": 0.691, "300 K": 0.738, "400 K": 0.803, "500 K": 0.843, "600 K": 0.87}}, "minimum_thermal_conductivity": {"method": "Cahill and Pohl's formula, for comparison, with the speeds of sound from Voigt's averages of VASP's r²SCAN+rVV10 elastic constants. For those a learned potential proposed how the ions follow a strain.", "known_error": "For about 75 oxides and nitrides, the value at 300 K was a median 1.0 times the measured one, and 0.7 to 1.6 for eight in ten. Such cells' Young's moduli average about a fifth under the measured ones, so the speeds are probably a tenth low.", "longitudinal_and_transverse_speeds_km_per_s": [5.32, 3.07], "at_300_k_w_per_m_k": 0.97, "at_high_temperature_w_per_m_k": 1.1}, "thermodynamics": {"method": "Our harmonic sums over the same r²SCAN+rVV10 modes of our DFT code, at constant volume.", "known_error": "They weren't checked against measurements. They leave out anharmonicity, expansion, the glass transition and the configurational entropy.", "heat_capacity_j_per_g_k": {"100 K": 0.256, "150 K": 0.387, "200 K": 0.492, "250 K": 0.577, "300 K": 0.646, "400 K": 0.747, "500 K": 0.813, "600 K": 0.857}, "vibrational_entropy_at_300_k_j_per_k_and_mole_of_atoms": 16.6, "zero_point_energy_mev_per_atom": 90.8}, "vibrations": {"method": "Our sums over the same harmonic r²SCAN+rVV10 modes and Allen–Feldman diffusivities of our DFT code, with the cells pooled. A participation ratio is 1 where all atoms share a mode's energy equally.", "known_error": "They weren't checked against measurements. In four cells of various glasses, VASP's wavenumbers agreed within about 5 cm⁻¹ (root mean square). So small a cell describes the lowest band poorly, and overstates a localised mode's participation ratio.", "columns": ["per cent of the modes", "their mean diffusivity in mm²/s", "per cent of the conductivity at 300 K", "their mean participation ratio at Γ", "per cent of the infrared intensity at Γ, by the Born charges of every cell"], "by_wavenumber_per_cm": {"0 to 100": [7.4, 0.744, 21.9, 0.32, 0.4], "100 to 200": [15.1, 0.53, 30.8, 0.38, 2.1], "200 to 300": [14.2, 0.388, 19.6, 0.41, 4.8], "300 to 400": [12.6, 0.275, 11.1, 0.41, 5.9], "400 to 500": [11.5, 0.26, 8.3, 0.39, 11.6], "500 to 600": [7.5, 0.195, 3.4, 0.27, 5.5], "600 to 700": [4.5, 0.119, 1.0, 0.21, 3.9], "700 to 800": [5.0, 0.151, 1.1, 0.21, 5.1], "800 to 900": [3.9, 0.082, 0.4, 0.12, 8.3], "900 to 1000": [7.1, 0.15, 0.9, 0.16, 25.4], "1000 to 1100": [6.6, 0.226, 1.0, 0.18, 17.2], "1100 to 1200": [4.0, 0.224, 0.5, 0.11, 8.9], "1200 to 1300": [0.4, 0.15, 0.0, 0.02, 1.0]}}, "dielectric_response": {"method": "Perturbation theory in r²SCAN+rVV10 by our DFT code, on a shifted 2×2×2 mesh, with the ions' part from the harmonic modes at Γ. One soft mode can dominate that part in a cell, so these are medians over every cell.", "known_error": "These weren't themselves checked against measurements. In 356 oxide cells both constants were a median 2% above those of a method in VASP, whose static constant erred by about 25% against measured oxides. That one was 1.6 to 1.8 times too high for five of nine films with much La or Zr, and only 0.4 to 0.6 of the four highest measured constants, those of Nb₂O₅, SrTa₂O₆, LaLuO₃ and a bismuth borate.", "electronic_dielectric_constant": 2.64, "static_dielectric_constant": 7.15, "mean_born_charges_e": {"Ca": 2.39, "O": -1.78, "Si": 3.23, "Zn": 2.04, "Zr": 4.4}}, "run_times": ["r²SCAN+rVV10 relaxation, perturbation theory with a field and Allen–Feldman sums in our DFT code, 6 runs (99 to 101 atoms): 423 to 486 s each on 16 vCPUs (AMD EPYC)."]}